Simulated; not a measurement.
{"material": "A free film of polar orthorhombic (Pca2₁) HfO2 with (011) faces, 6 layers of cations thick, at its crystal's own lattice, with 1 × (F⁻ added on the polarisation's positive face and O replaced by F on its negative one) in the cell", "series": ["A free film of polar orthorhombic (Pca2₁) HfO2 with (011) faces, at its crystal's own lattice, with 1 × (F⁻ added on the polarisation's positive face and O replaced by F on its negative one) in the cell. What changes is the thickness.", "A free film of polar orthorhombic (Pca2₁) HfO2 with (011) faces, 6 layers of cations thick, at its crystal's own lattice. What changes is what cancels the polarisation's bound charge.", "A free film of a compound in the phase polar orthorhombic (Pca2₁) with (011) faces, 6 layers of cations thick, at its crystal's own lattice, with 1 × (F⁻ added on the polarisation's positive face and O replaced by F on its negative one) in the cell. What changes is the compound."], "method": "Plane-wave PAW DFT in VASP 6.6.1, with static nuclei and a 600 eV cutoff, on a neutral periodic film of Hf12O23F2 with 14 Å of vacuum and a dipole correction. It was cut from the crystal's r²SCAN+rVV10 structure (indexed on a cell of 5.225, 5.015 and 5.038 Å at 90.0°, 90.0° and 90.0°), with a face of 5.225 × 7.108 Å at 90.0°. Energies are on a 2×1 k-mesh that is shifted off Γ. Levels are on a 2×2 one with Γ, which can miss a band's edge, and so are HSE06's energies, as differences from r²SCAN+rVV10's. One-shot HSE06 is HSE06's energy and levels on r²SCAN+rVV10's orbitals, without self-consistency. There is no vibrational energy, substrate or electrode. The learned potential PET-MAD, with an electrostatic term of ours, relaxed 768 arrangements of a face on 1 cut of the crystal, with the inside held, and then 30 whole films. With its steps, r²SCAN+rVV10 relaxed 2 structures, and this is the lowest that keeps the phase. The others ended +0.22 eV from it. No larger cell was searched, and no other phase unless the film fell into it. Every atom was free, with no symmetry. The other functionals' values are single points on that structure and on its crystal's. By our own marks, a film keeps its phase if at most a twentieth of its middle layers' bonds break, as few are new, and as vectors they lie within 0.35 Å of the crystal's on average. A bond that moves by over 1.2 Å counts as broken.", "known_errors": ["We have no measured energy for this sort of ending.", "The crystals' ionisation energies in HSE06, one-shot or self-consistent, against 9 from photoemission on oxides and GaN: 7% off on average (our mark is 10%), and 3 are too large in size; the changes between them are 71% off (mark 50%), and 24 of 27 go the right way. This missed our marks.", "A search with twice the effort, from another seed, found a lower form, by over 0.02 J/m², in 3 of 34 films with an ending or moved ions that keep their phase. The largest gain was 0.09 J/m², or 8% of their mean surface energy.", "The records give the forms so found, but a film with no such start may have missed as much.", "In PBEsol, Quantum ESPRESSO's energies for each area differ from VASP's by 1.1% on average, in 82 of our bare films.", "On average over the 348 of our bare HfO2 films that had both, one-shot HSE06 differs from self-consistent HSE06 by 0.3% in the energy for each area, +0.05 eV (+0.6%) in the ionisation energy and +0.13 eV (+2.5%) in the gap.", "Another code, our DFT code, with its own PAW files, puts the polar, antipolar and tetragonal crystals' r²SCAN+rVV10 energies over the monoclinic's within 2.1 meV per cation of VASP's, and within 3.5%."], "doubts": ["Some of these results are doubtful; see the notes after them."], "thickness_at_the_crystal's_density_nm": 1.07, "r²SCAN+rVV10_phase": "Of the 53 bonds that its middle has as cut, it has broken 0, and it has made 1 new. As vectors they lie 0.14 Å from the crystal's. The coordination there is 6.7. So it keeps its phase.", "energies": {"about": "The film's energy over that of its crystal and the gases, for the area of its two faces, so it's their mean. The cell takes up 2 HF and gives off 1 H2O, as free molecules at 0 K.", "surface_energy_J_per_m2": {"r²SCAN+rVV10": 1.267, "r²SCAN": 1.021, "PBEsol": 0.958, "LDA": 1.142, "one-shot HSE06": 0.915, "HSE06": 0.91, "spread_as_percent_of_the_main_value": 28}, "the_compound's_usual_phase": "monoclinic (P2₁/c)", "the_film's_energy_over_that_phase's_crystal_and_the_gases_meV_per_cation": {"r²SCAN+rVV10": 534.4, "r²SCAN": 456.3, "PBEsol": 430.0, "LDA": 489.9, "one-shot HSE06": 425.5, "HSE06": 424.1}, "its_own_crystal's_part_of_that_meV_per_cation": {"r²SCAN+rVV10": 44.8, "r²SCAN": 61.7, "PBEsol": 60.0, "LDA": 48.6, "one-shot HSE06": 71.9, "HSE06": 72.4}, "energy_of_the_change_from_the_bare_film_eV": {"for": "each pair of charges", "r²SCAN+rVV10": -4.453, "r²SCAN": -4.359, "PBEsol": -4.087, "LDA": -4.396, "one-shot HSE06": -4.112, "HSE06": -4.102, "methods_agree_on_the_sign": "yes"}}, "r²SCAN+rVV10_stress": {"about": "The film's stress beyond its crystal's, as the mean of its two faces. It's positive where a face would shrink, and x is along the cell's first axis.", "surface_stress_N_per_m": {"xx": -0.24, "yy": 3.85, "xy": 0.07}}, "r²SCAN+rVV10_polarisation": {"the_crystal's_bound_charge_by_formal_charges": "0.91 e on each face of the cell (39 μC/cm²), positive on the bottom", "opposite_charge_of_the_moved_ions_e": 1, "cations'_mean_shift_against_the_anions_along_x_y_and_the_normal_A": {"in_the_crystal": [0.0, 0.204, -0.203], "in_the_film's_middle": [0.019, 0.229, -0.208]}, "about_that_shift": "The film's is the crystal's, plus the mean change in each middle cation's offset from the centre of the 8 anions that are its nearest in the unstrained crystal.", "that_shift_in_the_middle_along_the_crystal's_as_percent_of_it": 108}, "levels_eV": {"the_top's_vacuum_over_the_bottom's": {"r²SCAN+rVV10": -1.96, "r²SCAN": -1.97, "PBEsol": -1.83, "LDA": -1.8, "HSE06": -2.1}, "about_the_edges": "Against the vacuum beside each face. The film's own edges are its last filled and first empty levels, wherever in the film they lie. The crystal's edges are those of the bulk, placed by the mean potential at the middle layers' cations, so they leave out surface states and confinement.", "the_film's_own_edges": {"r²SCAN+rVV10": {"top": {"ionisation_energy": 6.25, "electron_affinity": 1.93}, "bottom": {"ionisation_energy": 8.21, "electron_affinity": 3.89}, "gap": 4.32}, "one-shot HSE06": {"top": {"ionisation_energy": 7.0, "electron_affinity": 1.45}, "bottom": {"ionisation_energy": 8.96, "electron_affinity": 3.41}, "gap": 5.55}, "HSE06": {"top": {"ionisation_energy": 6.89, "electron_affinity": 1.54}, "bottom": {"ionisation_energy": 8.98, "electron_affinity": 3.63}, "gap": 5.35}}, "the_crystal's_edges": {"r²SCAN+rVV10": {"top": {"ionisation_energy": 6.72, "electron_affinity": 1.72}, "bottom": {"ionisation_energy": 8.69, "electron_affinity": 3.68}, "gap": 5.01}, "one-shot HSE06": {"top": {"ionisation_energy": 7.48, "electron_affinity": 1.21}, "bottom": {"ionisation_energy": 9.44, "electron_affinity": 3.17}, "gap": 6.27}, "HSE06": {"top": {"ionisation_energy": 7.42, "electron_affinity": 1.25}, "bottom": {"ionisation_energy": 9.52, "electron_affinity": 3.34}, "gap": 6.18}}, "change_in_the_crystal's_ionisation_energy_from_the_bare_film_as_the_faces'_mean": {"r²SCAN+rVV10": 1.04, "one-shot HSE06": 1.03, "HSE06": 1.08, "methods_agree_on_the_sign": "yes"}}, "r²SCAN+rVV10_structure": {"about": "Coordinations are Hoppe's effective ones, with their weighted bond lengths. An anion's charge is Bader's, with its hydrogens'. A face's anions are those down to 1.2 Å under its outer layer of cations.", "space_group_within_0.05_A": "P1", "its_cut_leaves_two_like_faces": false, "the_crystal": {"coordination": 6.8, "bond_A": 2.131, "bader_charge_e": 2.66, "anions": ["4 O on 3 cations at 2.10 Å, -1.32 e", "4 O on 4 cations at 2.17 Å, -1.34 e"]}, "layers_of_cations_from_the_top": {"coordination": [5.3, 6.8, 6.6, 6.8, 6.5, 5.5], "bond_A": [2.072, 2.134, 2.13, 2.133, 2.125, 2.067], "bader_charge_e": [2.61, 2.68, 2.65, 2.66, 2.64, 2.63]}, "spacings_between_them_A": [1.593, 1.881, 1.709, 1.974, 1.386], "their_changes_from_the_crystal's_percent": [-10.4, 5.9, -3.8, 11.1, -22.0], "each_face's_anions_and_any_foreign_ones_inside": {"top": ["1 F on 2 cations at 2.18 Å, -0.78 e", "1 O on 2 cations at 2.02 Å, -1.27 e", "3 O on 3 cations at 2.11 Å, -1.31 e"], "bottom": ["1 F on 1 cation at 1.90 Å, -0.69 e", "1 O on 2 cations at 1.97 Å, -1.25 e", "3 O on 3 cations at 2.09 Å, -1.29 e"]}, "cell_A": [[5.225, 0.0, 0.0], [0.0, 7.108, 0.0], [0.0, 0.0, 25.4]], "fractional_positions": {"O": "0.4350 0.4780 0.7235; 0.2718 0.0017 0.7052; 0.7407 0.9606 0.6949; 0.1310 0.7104 0.6535; 0.2325 0.2550 0.6344; 0.6416 0.6469 0.6313; 0.7322 0.2185 0.6226; 0.3683 0.9639 0.5869; 0.8744 0.8976 0.5645; 0.2681 0.5099 0.5642; 0.7606 0.4659 0.5518; 0.1302 0.2195 0.5158; 0.6203 0.1303 0.4937; 0.2456 0.7625 0.4921; 0.7445 0.7195 0.4808; 0.8533 0.3778 0.4342; 0.3188 0.4724 0.4323; 0.2545 0.0199 0.4215; 0.7561 0.9724 0.4082; 0.6800 0.6198 0.3630; 0.1711 0.7381 0.3628; 0.2584 0.2534 0.3466; 0.7720 0.2421 0.3432", "F": "0.8869 0.3764 0.7004; 0.9958 0.9419 0.2765", "Hf": "0.4613 0.7385 0.6943; 0.5158 0.2214 0.6918; 0.0191 0.9914 0.6374; 0.9684 0.4740 0.6233; 0.4661 0.2344 0.5591; 0.5393 0.7383 0.5535; 0.0377 0.5053 0.4943; 0.9658 0.9859 0.4837; 0.4721 0.7509 0.4155; 0.5301 0.2320 0.4070; 0.0052 0.4741 0.3655; 0.0267 0.0203 0.3479"}}, "notes_on_the_results": {"doubts": ["The bare film that its change counts from is only metastable, 0.52 J/m² over one that has left the phase, in r²SCAN+rVV10."]}, "run_times": ["a crystal's r²SCAN+rVV10 relaxation in VASP, with steps from PET-MAD, 6 runs (12 atoms): 264 to 519 s each on 8 vCPUs (AMD EPYC).", "a search of the faces with the learned potential PET-MAD, 5 runs (36 to 37 atoms): 221 to 431 s each on 16 vCPUs (Intel Xeon).", "a film's r²SCAN+rVV10 relaxation in VASP, with steps from PET-MAD, 8 runs (36 to 37 atoms): 341 to 2,187 s each on 16 vCPUs (AMD EPYC, Intel Xeon).", "relaxations with the learned potential PET-MAD, 2 runs (36 to 37 atoms): 26 to 71 s each on 8 vCPUs (AMD EPYC).", "a film's single points in VASP, in r²SCAN+rVV10, r²SCAN, PBEsol and the LDA, with Bader's charges by critic2, 2 runs (36 to 37 atoms): 369 to 450 s each on 16 vCPUs (AMD EPYC, Intel Xeon).", "a film's one-shot HSE06 single point in VASP, after one in r²SCAN+rVV10, 2 runs (36 to 37 atoms): 376 to 550 s each on 16 vCPUs (AMD EPYC).", "a film's HSE06 single point in VASP, after one in r²SCAN+rVV10, 2 runs (36 to 37 atoms): 1,989 to 2,362 s each on 32 vCPUs (AMD EPYC, Intel Xeon).", "a crystal's single points in VASP, in r²SCAN+rVV10, r²SCAN, PBEsol and the LDA, with Bader's charges by critic2, 2 runs (12 atoms): 138 to 257 s each on 8 vCPUs (AMD EPYC, Intel Xeon).", "a crystal's one-shot HSE06 single point in VASP, after one in r²SCAN+rVV10, 3 runs (12 atoms): 124 to 135 s each on 8 vCPUs (AMD EPYC, Intel Xeon).", "a crystal's HSE06 single point in VASP, after one in r²SCAN+rVV10, 3 runs (12 atoms): 583 to 711 s each on 32 vCPUs (AMD EPYC).", "a crystal's r²SCAN+rVV10 relaxation in VASP, with steps from PET-MAD, 3 runs (12 to 24 atoms): 415 to 482 s each on 16 vCPUs (AMD EPYC).", "a crystal's single points in VASP, in r²SCAN+rVV10, r²SCAN, PBEsol and the LDA, with Bader's charges by critic2 (12 atoms): 176 s on 16 vCPUs (AMD EPYC).", "a molecule's r²SCAN+rVV10 relaxation in VASP, and its single points in the other functionals, 2 runs (2 to 3 atoms): 457 to 496 s each on 16 vCPUs (AMD EPYC)."]}